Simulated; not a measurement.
{"title": "Surface group's replacement, on hydroxylated monoclinic HfO₂(-111), with 2.3 terminal OH and 2.3 bridging OH per nm²: H₂O₂ replaces a surface OH with OOH, releasing H₂O", "sort": "surface group's replacement", "process": "Steps of this sort occur in a surface's treatment before or during atomic layer deposition. These molecules and this surface are one of many combinations that were calculated for comparison, and need not be a working process.", "equation": "OH* + H₂O₂ → OOH* + H₂O", "notation": "A star marks what is bound to the surface.", "surface": "hydroxylated monoclinic HfO₂(-111), with 2.3 terminal OH and 2.3 bridging OH per nm²", "molecules": ["H₂O₂, hydrogen peroxide", "H₂O, water"], "series": [{"series": "on several surfaces: H₂O₂ replaces a surface OH with OOH, releasing H₂O", "what_changes": "the surface", "here": "hydroxylated monoclinic HfO₂(-111), with 2.3 terminal OH and 2.3 bridging OH per nm²"}, {"series": "on hydroxylated monoclinic HfO₂(-111), with 2.3 terminal OH and 2.3 bridging OH per nm²: HY replaces a surface OH with Y, releasing H₂O", "what_changes": "the molecule HY", "here": "H₂O₂"}], "method": {"slab": "The slab was cut from the bulk crystal, with 3 trilayers, of which the lowest is held. Water was split on it, at places that were sought with the learned potential PET-MAD and ranked in r²SCAN+rVV10. Its back has the same ending, which is held too. The cell has r²SCAN+rVV10's own lattice constants. A terminal OH can lean over to bridge two Hf at almost no change of energy, so an adsorbate can move it. On the like face of ZrO₂ every OH is bridging. For this record DFT relaxed all but the 45 held atoms of the slab's 126 (Hf₃₆H₁₂O₇₈), in a periodic cell of 11.87 by 12.09 Å at 114° (1.31 nm²) that is 25 Å high. Any DFT that went into making the slab beforehand, as for its lattice constants, was done in our DFT code, another plane-wave PAW code.", "dft": "Plane-wave PAW DFT in VASP 6.6.1, with a cutoff of 500 eV, the Γ point alone, Gaussian smearing of 0.01 eV and a dipole correction. Each gas is one molecule in a box, at the same cutoff. The PAW datasets are VASP's H_GW, Hf_sv_GW and O_GW_new, whose projectors are applied in real space on slabs. Structures were converged on r²SCAN+rVV10's own forces, to 0.03 eV/Å unless a doubt says otherwise, by our optimiser, in which a learned potential only chooses the next point. Each energy is then a single point from a fresh start, with its total moment held at a whole number. Where a closed shell on a slab had orbitals that polarise easily, or a narrow gap, a start with opposed moments was tried too, and a triplet if that won, if the gap was narrow or, in r²SCAN+rVV10, if one atom had filled and empty levels close together. A molecule with a small gap was tried at other total moments. Other methods began from r²SCAN+rVV10's moments, and on a slab kept an open shell's total. The lowest state is given, and that search can miss a lower one. The values in HSE06-D3(BJ), rev-vdW-DF2 and RPBE are such single points on r²SCAN+rVV10's structures, and not those methods' own minima or saddles. RPBE has no dispersion term, so can put a state that dispersion binds, as it does a large adsorbed molecule, far too high. Short launches in RPBE start each run, seed its spins, and print the charges of r²SCAN+rVV10's orbitals, which they then hold still. Their energies and forces, of which VASP can warn, aren't used.", "search": "Paths were searched with the potential PET-MAD (PET-MAD-S 1.6, learned from r²SCAN without spin), with D3(BJ) added. From 3 choices of reacting atoms it relaxed 224 poses with the bonds half made, tried to climb from 32 of them to saddles, and drove the bonds from 20 other starts, and found 25 paths, repeats included. The choices were of these sorts: in place of an OH bonded to one Hf, with the molecule's hydrogen going straight to the OH; in place of an OH bonded to one Hf, with the molecule's proton passed on by an OH bonded to two Hf; at a Hf atom bonded to six O, beside an OH bonded to one Hf, with the molecule's hydrogen going straight to the OH. A second learned potential made 170 further searches for saddles and relaxed 200 poses of the adsorbed gas. The path that is given began as the second potential's proposal. 7 of the lowest paths were then tried in DFT. The record gives one that runs downhill from the gas if there is one, and otherwise the lowest, preferring those without side reactions. Each saddle has a negative curvature in DFT, and was followed down on both sides. A lower path, or another reaction altogether, may exist. Any barrier between the gas and the path's start wasn't searched for in DFT.", "zero_point_terms": "They are harmonic, from the vibrations of 7 atoms at and around the reacting bonds, with all the others held. Each is for r²SCAN+rVV10's own states, and needn't suit a method whose value is between others. DFT's are from central differences of 0.03 Å, which soften the turning of an X–H, so that a free H₂'s or HF's reads up to about 200i cm⁻¹. "}, "known_errors": ["This sort of step hasn't been checked against measurements. Where 17 of our saddles' energies from the gas were set against experiments, mostly for small molecules on silicon and metals, r²SCAN+rVV10 was off by 0.38 eV on average (70% of their mean size), and too low in 16. On the same structures the error was 0.30 eV (55%) in rev-vdW-DF2, 0.28 eV (51%) in RPBE. These checks, and any counts of repeated searches, are from calculations in our DFT code, another code. On our DFT code's structures for 81 cases, VASP's barriers and energies differed from that code's by a mean 0.016 eV in r²SCAN+rVV10 (1.4% of their mean size), by 0.009 eV or less in HSE06-D3(BJ) and RPBE (under 1%), and by 0.031 eV in rev-vdW-DF2 (3%). In the 38 quickest of 64 cases that were repeated whole, r²SCAN+rVV10's values differed by a median 0.013 eV (1%). But three of those searches ended with another path or site, and had values up to fourfold, or 1.5 eV, apart.", "In 97 random steps of this kind, searched with one potential, a second search with twice the tries found a path more than 0.1 eV lower, or one with no barrier, in 16, where barriers averaged 0.9 eV. Three slower ones hadn't ended, and neither search can find a mechanism that wasn't among its routes.", "In our DFT code, a finer k-mesh moved barriers and reaction energies by under 0.01 eV on average (under 1%), and by 0.17 eV at most.", "Energies are electronic ones, extrapolated to no smearing, with no zero-point, thermal or entropy terms and no spin–orbit coupling. They hold for this slab and coverage, and the slab's size wasn't varied for this case."], "doubts": ["Some of these results are doubtful; see the notes after them."], "reacting_bonds": {"site_and_mechanism": "in place of an OH bonded to one Hf, with the molecule's hydrogen going straight to the OH", "bonds_to_form": ["H129–O121", "Hf97–O127"], "bonds_to_break": ["O127–H129"], "bonds_free_to_break_or_stay": ["Hf97–O121"]}, "outcome": "Two saddles were found on the path. The path's largest rise is from the adsorbed complex to the products apart.", "values": [{"quantity": "barrier", "definition": "The energy of saddle 2 less that of the adsorbed complex. It's the path's largest rise from a minimum to a later saddle. The path itself starts 0.19 eV above the latter, and no barrier between those two was calculated.", "eV": {"r²SCAN+rVV10": 0.3, "HSE06-D3(BJ)": 0.34, "rev-vdW-DF2": 0.28, "RPBE": 0.26}, "agreement": "The slab's 3 methods with dispersion span 0.06 eV, or 20% of r²SCAN+rVV10's value.", "zero_point_term_to_add_eV": {"r²SCAN+rVV10": -0.01}}, {"quantity": "saddle's energy from the gas", "definition": "The energy of saddle 2 less that of the reactants apart. It's negative where the saddle lies below the gas's level.", "eV": {"r²SCAN+rVV10": -1.3, "HSE06-D3(BJ)": -1.18, "rev-vdW-DF2": -1.15, "RPBE": -0.49}, "agreement": "The slab's 3 methods with dispersion agree on the sign, and span 0.15 eV, or 12% of r²SCAN+rVV10's value. RPBE, without dispersion, has the same sign as r²SCAN+rVV10.", "zero_point_term_to_add_eV": {"r²SCAN+rVV10": 0.05}}, {"quantity": "reverse barrier", "definition": "The energy of saddle 2 less that of the path's end. It's the largest such rise on the way back from the path's end.", "eV": {"r²SCAN+rVV10": 0.09, "HSE06-D3(BJ)": 0.02, "rev-vdW-DF2": 0.06, "RPBE": -0.08}, "agreement": "The slab's 3 methods with dispersion span 0.07 eV. RPBE, without dispersion, has the opposite sign to r²SCAN+rVV10.", "zero_point_term_to_add_eV": {"r²SCAN+rVV10": -0.02}}, {"quantity": "largest rise", "definition": "Each method's own largest rise from one state to a later one, between the reactants and the products, among the states that it calculated. In r²SCAN+rVV10 it's from the adsorbed complex to the products apart.", "eV": {"r²SCAN+rVV10": 1.34, "HSE06-D3(BJ)": 1.39, "rev-vdW-DF2": 1.21, "RPBE": 0.88}, "agreement": "The slab's 3 methods with dispersion span 0.18 eV, or 13% of r²SCAN+rVV10's value.", "zero_point_term_to_add_eV": {"r²SCAN+rVV10": -0.1}}, {"quantity": "adsorption energy", "definition": "The energy of the adsorbed complex less that of the reactants apart. It's negative where the gas binds. The value includes a change of the surface's own, in which Hf107–O121 parted. Only places near the reacting sites were searched.", "eV": {"r²SCAN+rVV10": -1.6, "HSE06-D3(BJ)": -1.52, "rev-vdW-DF2": -1.43, "RPBE": -0.75}, "agreement": "The slab's 3 methods with dispersion agree on the sign, and span 0.17 eV, or 11% of r²SCAN+rVV10's value. RPBE, without dispersion, has the same sign as r²SCAN+rVV10.", "zero_point_term_to_add_eV": {"r²SCAN+rVV10": 0.06}}, {"quantity": "reaction energy", "definition": "The energy of the products apart less that of the reactants apart. It's negative where the step releases energy. The surface after was relaxed from this path's end, and may not be in its lowest form.", "eV": {"r²SCAN+rVV10": -0.27, "HSE06-D3(BJ)": -0.13, "rev-vdW-DF2": -0.22, "RPBE": 0.13}, "agreement": "The slab's 3 methods with dispersion agree on the sign, and span 0.14 eV, or 52% of r²SCAN+rVV10's value. RPBE, without dispersion, has the opposite sign to r²SCAN+rVV10.", "zero_point_term_to_add_eV": {"r²SCAN+rVV10": -0.04}}, {"quantity": "reaction energy to the lowest product found", "definition": "The same equation's energy, to the lowest product of a separate search over sites and conformers, which a learned potential proposed and DFT relaxed. No path to that product was calculated. This case's series take this value. Its route or site, before it relaxed: in place of an OH bonded to one Hf, with the molecule's hydrogen going straight to the OH. In it Hf97 is bonded to O95, O109, O105, O88, O85, O78 and O127; O127 is bonded to O128, Hf97 and Hf93.", "eV": {"r²SCAN+rVV10": -0.43, "HSE06-D3(BJ)": -0.3, "rev-vdW-DF2": -0.38, "RPBE": -0.09}, "agreement": "The slab's 3 methods with dispersion agree on the sign, and span 0.13 eV, or 30% of r²SCAN+rVV10's value. RPBE, without dispersion, has the same sign as r²SCAN+rVV10."}, {"quantity": "reaction energy before anything leaves", "definition": "The energy of the path's end less that of the reactants apart.", "eV": {"r²SCAN+rVV10": -1.4, "HSE06-D3(BJ)": -1.2, "rev-vdW-DF2": -1.21, "RPBE": -0.41}, "agreement": "The slab's 3 methods with dispersion agree on the sign, and span 0.20 eV, or 14% of r²SCAN+rVV10's value. RPBE, without dispersion, has the same sign as r²SCAN+rVV10.", "zero_point_term_to_add_eV": {"r²SCAN+rVV10": 0.07}}, {"quantity": "desorption energy of what leaves", "definition": "The energy of the products apart less that of the path's end. It includes the surface's relaxation afterwards, and no barrier to it was searched for.", "eV": {"r²SCAN+rVV10": 1.13, "HSE06-D3(BJ)": 1.07, "rev-vdW-DF2": 0.99, "RPBE": 0.54}, "agreement": "The slab's 3 methods with dispersion agree on the sign, and span 0.14 eV, or 12% of r²SCAN+rVV10's value. RPBE, without dispersion, has the same sign as r²SCAN+rVV10.", "zero_point_term_to_add_eV": {"r²SCAN+rVV10": -0.11}}], "rate_constants": {"about": "log₁₀ of rates in s⁻¹ over one saddle at one site, by harmonic transition-state theory. Each takes its method's energies, and r²SCAN+rVV10's quantum vibrations of the atoms that the zero-point terms cover, with those under 50 cm⁻¹ raised to that. The spread is that of the methods with dispersion. It isn't the whole error, since tunnelling, other paths, anharmonic motion and the other atoms' entropy are left out. None is given where a barrier is too low for the theory, or from a molecule that the method binds by under 3kT. They haven't been checked against measurements, and aren't rates of growth or etching.", "tables": [{"of": "From the adsorbed complex over saddle 2. The molecule can desorb instead, so this doesn't rank gases by how readily they react. The products lie above this saddle, so the whole step can be far slower.", "rates": [{"celsius": 100, "log10_per_second": {"r²SCAN+rVV10": 8.7, "HSE06-D3(BJ)": 8.2, "rev-vdW-DF2": 8.9, "RPBE": 9.2}, "spread_in_decades": 0.7}, {"celsius": 200, "log10_per_second": {"r²SCAN+rVV10": 9.6, "HSE06-D3(BJ)": 9.2, "rev-vdW-DF2": 9.8, "RPBE": 10.0}, "spread_in_decades": 0.6}, {"celsius": 300, "log10_per_second": {"r²SCAN+rVV10": 10.1, "HSE06-D3(BJ)": 9.8, "rev-vdW-DF2": 10.3, "RPBE": 10.5}, "spread_in_decades": 0.5}, {"celsius": 400, "log10_per_second": {"r²SCAN+rVV10": 10.5, "HSE06-D3(BJ)": 10.2, "rev-vdW-DF2": 10.7, "RPBE": 10.8}, "spread_in_decades": 0.5}]}, {"of": "Backwards from the path's end over saddle 2. The molecule can desorb instead, so this doesn't rank gases by how readily they react.", "rates": [{"celsius": 100, "log10_per_second": {"r²SCAN+rVV10": 11.8, "HSE06-D3(BJ)": null, "rev-vdW-DF2": null, "RPBE": null}}, {"celsius": 200, "log10_per_second": {"r²SCAN+rVV10": 12.0, "HSE06-D3(BJ)": null, "rev-vdW-DF2": null, "RPBE": null}}, {"celsius": 300, "log10_per_second": {"r²SCAN+rVV10": 12.2, "HSE06-D3(BJ)": null, "rev-vdW-DF2": null, "RPBE": null}}]}]}, "notes": ["The search met a form of the surface 0.03 eV below the one that it began from, and energies count from the lower. A state that doesn't share that form may be too high by about as much.", "Where two minima follow each other on the path, the saddle between them wasn't located. They can differ in conformation or in bonding.", "HSE06-D3(BJ)'s exact exchange is on VASP's coarser grid (PRECFOCK = Fast). "], "states": {"about": "All of these are r²SCAN+rVV10's, unless a key names another method. An atom's number is its place in the cell, and a bonded neighbour is any atom within about 1.3 times the sum of the covalent radii, which at a saddle can be a mere contact. Energies count from the surface before the step, with any arriving gas far away. An imaginary wavenumber is from DFT's curvature along a direction that the optimiser's model gave, so its size is roughly a lower limit. Stiff vibrations are the harmonic ones above 1300 cm⁻¹, of the atoms around the reacting bonds alone. A slab's gap and edges are those of the whole thin slab at its k-points, surface states and underside included, so they aren't the material's own. Where a molecule has no bound empty level, its LUMO is a state of its box. The dipole is the whole cell's, and is positive where its positive end is on top. Bader's charges are from VASP's smooth valence density, in basins that critic2 found, and in tests lay up to 0.23 e from those of our DFT code (about 6% of Si's, and 10% of H's). ", "in_order": [{"state": "the surface before the step", "is": "a minimum", "lengths_Å": {"Hf97–O121": 2.19}, "stiff_vibrations_per_cm": [3751], "bonded_neighbours_Å": {"Hf97": "O95 2.07, O109 2.14, O105 2.15, O85 2.17, O121 2.19, O88 2.19, O78 2.22", "O121": "H124 0.96, Hf97 2.19, Hf107 2.28"}, "bader_charges_e": {"Hf97": 2.66, "O121": -1.3}, "gap_eV": {"r²SCAN+rVV10": 4.8, "HSE06-D3(BJ)": 5.86}, "band_edges_from_the_vacuum_eV": {"r²SCAN+rVV10": {"highest_filled": -6.82, "lowest_empty": -2.01}, "HSE06-D3(BJ)": {"highest_filled": -7.53, "lowest_empty": -1.67}}, "dipole_e_Å": 0.13}, {"state": "the arriving gas", "is": "a molecule of H₂O₂", "lengths_Å": {"O127–H129": 0.97}, "stiff_vibrations_per_cm": [1327, 1430, 3727, 3729], "bonded_neighbours_Å": {"O127": "H129 0.97, O128 1.45", "H129": "O127 0.97"}, "bader_charges_e": {"O127": -0.61, "H129": 0.61}, "homo_lumo_gap_eV": {"r²SCAN+rVV10": 5.93, "HSE06-D3(BJ)": 7.35}}, {"state": "the adsorbed complex", "is": "a minimum off the path, the lowest that was found with the gas whole, which may lie at another site", "energy_eV": -1.6, "lengths_Å": {"O127–H129": 1.03, "O127–Hf101": 2.29, "H129–O121": 1.57}, "stiff_vibrations_per_cm": [1414, 1546, 2687, 3483, 3803], "bonded_neighbours_Å": {"Hf101": "O80 2.05, O105 2.13, O113 2.13, O95 2.15, O111 2.15, O89 2.24, O127 2.29", "O121": "H124 0.96, Hf97 2.09", "O127": "H129 1.03, O128 1.45, Hf101 2.29", "H129": "O127 1.03"}, "bader_charges_e": {"Hf101": 2.67, "O121": -1.29, "O127": -0.73, "H129": 0.68, "sum over the atoms from the gas": -0.03}, "gap_eV": {"r²SCAN+rVV10": 4.81, "HSE06-D3(BJ)": 5.93}, "dipole_e_Å": -0.12, "other_bonds_since_the_reactants": "Hf101–O127 formed, and Hf107–O121 parted"}, {"state": "the path's start", "is": "a minimum", "energy_eV": -1.41, "lengths_Å": {"H129–O121": 1.43, "Hf97–O127": 3.55, "O127–H129": 1.06, "Hf97–O121": 2.06}, "other_bonds_since_the_reactants": "Hf107–O127 formed, and Hf107–O121 parted"}, {"state": "saddle 1", "is": "a saddle", "energy_eV": -1.33, "lengths_Å": {"H129–O121": 1.02, "Hf97–O127": 3.39, "O127–H129": 1.54, "Hf97–O121": 2.22}, "angles_deg": {"O127–H129–O121": 153, "Hf97–O121–H129": 108, "H129–O127–Hf97": 52, "O121–Hf97–O127": 47}, "stiff_vibrations_per_cm": [1411, 1634, 2739, 3498, 3817], "bonded_neighbours_Å": {"Hf97": "O95 2.06, O109 2.10, O88 2.13, O85 2.16, O105 2.16, O78 2.19, O121 2.22", "O121": "H124 0.96, H129 1.02, Hf97 2.22", "O127": "O128 1.46, Hf107 2.06", "H129": "O121 1.02"}, "bader_charges_e": {"Hf97": 2.66, "O121": -1.32, "O127": -0.65, "H129": 0.7}, "gap_eV": {"r²SCAN+rVV10": 4.25, "HSE06-D3(BJ)": 5.43}, "dipole_e_Å": 0.06, "other_bonds_since_the_reactants": "Hf107–O127 and Hf107–O128 formed, and Hf107–O121 parted"}, {"state": "intermediate 1", "is": "a minimum", "energy_eV": -1.33, "lengths_Å": {"H129–O121": 1.0, "Hf97–O127": 3.38, "O127–H129": 1.6, "Hf97–O121": 2.24}, "other_bonds_since_the_reactants": "Hf107–O127 and Hf107–O128 formed, and Hf107–O121 parted"}, {"state": "intermediate 2", "is": "a minimum", "energy_eV": -1.34, "lengths_Å": {"H129–O121": 1.04, "Hf97–O127": 3.27, "O127–H129": 1.51, "Hf97–O121": 2.22}, "other_bonds_since_the_reactants": "Hf107–O127 formed, and Hf107–O121 parted"}, {"state": "saddle 2", "is": "a saddle", "energy_eV": -1.3, "lengths_Å": {"H129–O121": 0.99, "Hf97–O127": 2.88, "O127–H129": 1.82, "Hf97–O121": 2.21}, "angles_deg": {"O127–H129–O121": 129, "Hf97–O121–H129": 104, "H129–O127–Hf97": 63, "O121–Hf97–O127": 59}, "stiff_vibrations_per_cm": [1409, 1429, 3377, 3493, 3607], "bonded_neighbours_Å": {"Hf97": "O95 2.09, O109 2.12, O105 2.13, O85 2.16, O88 2.16, O121 2.21, O78 2.21", "O121": "H124 0.97, H129 0.99, Hf97 2.21", "O127": "O128 1.46, Hf107 2.10", "H129": "O121 0.99"}, "bader_charges_e": {"Hf97": 2.67, "O121": -1.34, "O127": -0.68, "H129": 0.7}, "gap_eV": {"r²SCAN+rVV10": 3.51, "HSE06-D3(BJ)": 4.74}, "dipole_e_Å": -0.06, "other_bonds_since_the_reactants": "Hf107–O127 formed, and Hf107–O121 parted"}, {"state": "the path's end", "is": "a minimum", "energy_eV": -1.4, "lengths_Å": {"H129–O121": 0.96, "Hf97–O127": 2.32, "O127–H129": 2.28, "Hf97–O121": 2.22}, "stiff_vibrations_per_cm": [1383, 1533, 3207, 3503, 3788], "bonded_neighbours_Å": {"Hf97": "8 O at 2.11 to 2.33", "O121": "H129 0.96, H124 0.99, Hf97 2.22", "O127": "O128 1.46, Hf107 2.18, Hf97 2.32", "H129": "O121 0.96"}, "bader_charges_e": {"Hf97": 2.68, "O121": -1.33, "O127": -0.69, "H129": 0.66}, "gap_eV": {"r²SCAN+rVV10": 3.84, "HSE06-D3(BJ)": 5.1}, "dipole_e_Å": 0.15, "other_bonds_since_the_reactants": "Hf107–O127 formed, and Hf107–O121 parted"}, {"state": "the surface after the step", "is": "a minimum", "lengths_Å": {"Hf97–O127": 2.2}, "stiff_vibrations_per_cm": [1304, 3677], "bonded_neighbours_Å": {"Hf97": "O95 2.06, O105 2.15, O88 2.15, O109 2.16, O85 2.17, O78 2.19, O127 2.20", "O127": "O128 1.48, Hf97 2.20, Hf107 2.39"}, "bader_charges_e": {"Hf97": 2.65, "O127": -0.66}, "gap_eV": {"r²SCAN+rVV10": 4.57, "HSE06-D3(BJ)": 5.79}, "band_edges_from_the_vacuum_eV": {"r²SCAN+rVV10": {"highest_filled": -6.53, "lowest_empty": -1.96}, "HSE06-D3(BJ)": {"highest_filled": -7.4, "lowest_empty": -1.62}}, "dipole_e_Å": 0.18, "other_bonds_since_the_reactants": "Hf93–O128 and Hf107–O127 formed"}, {"state": "the leaving gas", "is": "a molecule of H₂O", "lengths_Å": {"H129–O121": 0.96}, "stiff_vibrations_per_cm": [1637, 3781, 3884], "bonded_neighbours_Å": {"O121": "H124 0.96, H129 0.96", "H129": "O121 0.96"}, "bader_charges_e": {"O121": -1.24, "H129": 0.61}, "homo_lumo_gap_eV": {"r²SCAN+rVV10": 7.2, "HSE06-D3(BJ)": 7.96}}]}, "structures": {"about": "Positions in Å of the reacting groups and the atoms that hold them, with the vacuum along +z. The slab is periodic in its plane, so two bonded atoms may be printed a cell apart. The minima and saddles are r²SCAN+rVV10's.", "the path's start": "O78 -3.97 9.31 12.53; O85 -2.38 10.92 13.95; O88 -3.22 7.32 14.10; O95 -5.56 8.76 14.92; Hf97 -3.58 9.32 14.78; O105 -4.73 11.16 14.87; Hf107 -0.60 10.84 15.16; O109 -1.54 8.85 15.28; O121 -3.53 9.50 16.83; H124 -4.28 9.85 17.33; O127 -1.36 10.60 17.23; O128 -1.68 11.78 18.02; H129 -2.28 10.09 17.20; H130 -1.84 12.42 17.28", "saddle 1": "O78 -3.97 9.32 12.55; O85 -2.38 10.93 13.95; O88 -3.24 7.30 14.08; O95 -5.54 8.75 14.95; Hf97 -3.57 9.31 14.70; O105 -4.70 11.14 14.96; Hf107 -0.61 10.85 15.24; O109 -1.60 8.83 15.25; O121 -3.62 9.24 16.92; H124 -4.41 9.53 17.38; O127 -1.48 10.51 17.08; O128 -0.87 11.65 17.75; H129 -2.82 9.77 17.27; H130 -1.41 12.38 17.38", "saddle 2": "O78 -3.96 9.32 12.55; O85 -2.39 10.94 13.91; O88 -3.24 7.29 14.08; O95 -5.57 8.73 14.82; Hf97 -3.57 9.33 14.73; O105 -4.69 11.12 14.98; Hf107 -0.67 10.84 15.21; O109 -1.56 8.81 15.18; O121 -3.86 8.75 16.84; H124 -4.10 7.82 17.00; O127 -1.95 10.46 16.83; O128 -2.23 11.50 17.81; H129 -3.03 9.06 17.28; H130 -2.19 12.29 17.24", "the path's end": "O78 -3.97 9.31 12.57; O85 -2.37 10.95 13.88; O88 -3.23 7.30 14.11; O95 -5.55 8.74 14.91; Hf97 -3.54 9.35 14.86; O105 -4.70 11.13 14.94; Hf107 -0.68 10.84 15.16; O109 -1.49 8.80 15.15; O121 -3.85 8.39 16.83; H124 -4.30 7.50 16.84; O127 -2.32 10.40 16.53; O128 -2.98 11.38 17.40; H129 -3.10 8.46 17.44; H130 -2.56 12.21 17.09"}, "notes_on_the_results": {"doubts": ["As the surface before the step was relaxed, Hf107–O121 formed, so it may differ from its description.", "In the adsorbed complex, from which the barrier counts, the gas is bonded to Hf101 and not to the reacting site. By the saddle that hold has given way to Hf107–O127, and the value includes that change."]}, "run_times": ["search for the step's paths with the learned potential PET-MAD and D3(BJ) (130 atoms): 7,859 s on 16 vCPUs (AMD EPYC).", "first guesses at the step's saddles with the learned potential PET-MAD and D3(BJ) (130 atoms): 281 s on 16 vCPUs (Intel Xeon).", "searches for saddles and their ends with a learned potential, and not DFT, 3 runs (130 atoms): 36 to 343 s each on one shared H100.", "turning groups about their bonds, with no energies: 3 s on 4 vCPUs (AMD EPYC).", "relaxations with a learned potential, and not DFT, 2 runs (127 to 130 atoms): 34 to 35 s each on one shared H100.", "checks of the proposed structures with the learned potential PET-MAD and D3(BJ), 2 runs (130 atoms): 46 to 278 s each on 8 vCPUs (AMD EPYC).", "r²SCAN+rVV10 relaxation in VASP, with the learned potential PET-MAD choosing the steps, 11 runs (126 to 130 atoms): 451 to 1,960 s each on 32 vCPUs (AMD EPYC, Intel Xeon).", "r²SCAN+rVV10 single point in VASP, after a rough start in RPBE, 17 runs (126 to 130 atoms): 323 to 801 s each on 32 vCPUs (AMD EPYC, Intel Xeon).", "r²SCAN+rVV10 relaxation of a molecule in VASP, with the learned potential PET-MAD choosing the steps, 2 runs (3 to 4 atoms): 77 to 191 s each on 8 vCPUs (AMD EPYC, Intel Xeon).", "r²SCAN+rVV10 single point of a molecule in VASP, after a rough start in RPBE, 2 runs (3 to 4 atoms): 92 to 128 s each on 8 vCPUs (AMD EPYC).", "r²SCAN+rVV10 search for saddles and their ends in VASP, with the learned potential PET-MAD choosing the steps (130 atoms): 13,827 s on 32 vCPUs (AMD EPYC).", "search for the lowest product with the learned potential PET-MAD and D3(BJ) (130 atoms): 451 s on 16 vCPUs (AMD EPYC).", "rev-vdW-DF2 single point in VASP, after a rough start in RPBE, 7 runs (126 to 130 atoms): 332 to 645 s each on 16 vCPUs (AMD EPYC, Intel Xeon).", "RPBE single point in VASP, after a rough start in RPBE, 7 runs (126 to 130 atoms): 275 to 616 s each on 16 vCPUs (AMD EPYC, Intel Xeon).", "HSE06-D3(BJ) single point in VASP, after a rough start in RPBE, 7 runs (126 to 130 atoms): 1,644 to 3,973 s each on 32 vCPUs (AMD EPYC, Intel Xeon).", "rev-vdW-DF2 single point of a molecule in VASP, after a rough start in RPBE, 2 runs (3 to 4 atoms): 29 to 38 s each on 8 vCPUs (AMD EPYC, Intel Xeon).", "RPBE single point of a molecule in VASP, after a rough start in RPBE, 2 runs (3 to 4 atoms): 14 to 16 s each on 8 vCPUs (AMD EPYC, Intel Xeon).", "HSE06-D3(BJ) single point of a molecule in VASP, after a rough start in RPBE, 2 runs (3 to 4 atoms): 22 to 27 s each on 8 vCPUs (AMD EPYC, Intel Xeon).", "r²SCAN+rVV10 force constants by finite differences in VASP, 6 runs (126 to 130 atoms): 1,783 to 7,395 s each on 32 vCPUs (AMD EPYC, Intel Xeon).", "r²SCAN+rVV10 force constants by finite differences in VASP, 2 runs (3 to 4 atoms): 343 to 717 s each on 8 vCPUs (AMD EPYC)."]}